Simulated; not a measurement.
{"material": "ZrVSi on AlGaSb₂(001)", "family": "metallic compounds on III–V and II–VI semiconductors", "design": {"semiconductor": "AlGaSb2", "face": "(001)", "contact": "ZrVSi"}, "name": "ZrVSi on AlGaSb₂(001)", "semiconductor": "AlGaSb2", "semiconductor_face": "(001)", "contact": "ZrVSi", "contact_structure": "relaxed from COD 9008332", "contact_space_group": "P4/nmm", "spin": "none, so any magnetic order is left out", "terminating_element": null, "segregated_element": null, "method": "Periodic cells of alternating semiconductor and contact, each with two interfaces and its own orientation of the contact, which takes the strain. The learned potential PET-MAD chose each cell's endings and arrangement. Our DFT code then relaxed all but the semiconductor's middle in r²SCAN (PAW, 480 eV). A barrier joins r²SCAN's Fermi level to the bulk's HSE06 band edges through the electrostatic potential in that middle, with spin–orbit coupling in the valence edge. It and the interface energy are means of the cell's two interfaces. The interface energy is against the bulk semiconductor and the strained contact, whose strain energy is the learned potential's, at the chemical potentials given, which are in the middle of any range that is left free, and against the pure element for any added atoms. That with no reservoir has each cell at the potentials that favour it least, of those that the two crystals allow with the difference between the two mixed elements held as given. A relaxation has settled once its forces are under 0.12 eV/Å and the next step promises under 0.03 eV, or once they are under 0.35 eV/Å and two steps have gained under 0.03 eV.", "check_against_measurements": {"summary": "This method failed its comparison with measurements on such contacts. Against 47 published barriers of cleanly laid contacts on III–V crystals, nearly all pure metals and two on an antimony-covered face, it was 0.30 eV off (root mean square), and 0.19 eV too low on average. The difference between two contacts on one crystal was 0.22 eV off, which is worse than the 0.17 eV of predicting none, though the difference between two semiconductors under one metal did beat that. These compounds, the ordered alloys and interface energies are unchecked. So these values are this method's, and aren't known to be a real contact's.", "properties": {}}, "notes": ["every interface is clean and at 0 K; the search lets the outer 3 to 4 Å of each crystal mix, which for a reactive metal can take up most or all of the contact, as that may be only 11 Å thick", "the search is short and can miss the lowest arrangement, and the barriers have no image lowering or band bending", "the k-mesh is shifted to leave out the zone's centre, so states at a band's very edge aren't sampled; a negative barrier means that the Fermi level lies in the band, and its size is rough", "VASP supplied the band edges' small steps from the k-mesh to the true extrema, and the spin–orbit shift", "the two mixed elements' chemical potentials differ as the energies of formation of AlSb and GaSb do, or as nearly as the contact allows", "AlGaSb₂ is an ordered crystal, which stands for the alloy with equal parts", "a parent compound's calculated gap is 0.2 to 0.4 eV too narrow, so this crystal's is probably narrower than the real alloy's"], "caution": "Some of these results are doubtful; see the notes after them.", "electron_barrier_eV": 0.43, "hole_barrier_eV": 0.42, "hse06_band_gap_eV": 0.85, "interface_energy_J_per_m2": 0.24, "interface_energy_with_no_reservoir_J_per_m2": 2.23, "values_are": "means over the cells", "cells_without_a_result": 0, "barrier_standard_error_eV": 0.14, "barrier_standard_error_is": "from the 0.14 eV by which such a contact's cells usually scatter", "chemical_potentials_against_the_elements_eV": {"Al": -0.3, "Ga": -0.23, "Sb": -0.23, "Zr": -0.81, "V": -0.81, "Si": -0.81}, "cells": [{"contact_face": "(001)", "contact_strains_percent": [6.0, 6.0], "area_angstrom2": 76.0, "formula": "Al17Ga16Sb37Si20V20Zr31", "electron_barrier_eV": 0.43, "hole_barrier_eV": 0.42, "interface_energy_J_per_m2": 0.24, "rough_electron_barriers_at_the_semiconductors_upper_and_lower_faces_from_the_field_in_its_middle_eV": [0.32, 0.53], "k_mesh": [4, 4, 1], "largest_force_eV_per_angstrom": 0.084, "relaxation_settled": true, "thickest_mixed_layer_angstrom": 2.2, "contact_atoms": 71, "contact_atoms_over_3.6_angstrom_from_the_semiconductors": 50, "structure_from_the_learned_potential": {"lattice_angstrom": [[8.716, 0.0, 0.0], [0.0, 8.716, 0.0], [-1.433, 1.292, 43.462]], "species": ["Si", "Si", "Si", "Si", "Si", "Zr", "Zr", "Zr", "Zr", "Zr", "Zr", "Zr", "Zr", "Zr", "Zr", "Sb", "Sb", "Sb", "Sb", "Sb", "Al", "Al", "Al", "Al", "Sb", "Sb", "Sb", "Sb", "Ga", "Ga", "Ga", "Ga", "Sb", "Sb", "Sb", "Sb", "Al", "Al", "Al", "Al", "Sb", "Sb", "Sb", "Sb", "Ga", "Ga", "Ga", "Ga", "Sb", "Sb", "Sb", "Sb", "Al", "Al", "Al", "Al", "Sb", "Sb", "Sb", "Sb", "Ga", "Ga", "Ga", "Ga", "Sb", "Sb", "Sb", "Sb", "Al", "Al", "Al", "Al", "Sb", "Sb", "Sb", "Sb", "Ga", "Ga", "Al", "Zr", "Ga", "Sb", "Sb", "Sb", "Sb", "Ga", "Zr", "Zr", "Zr", "Zr", "Zr", "Zr", "Zr", "Zr", "Zr", "Zr", "Si", "Si", "Si", "Si", "Si", "V", "V", "V", "V", "V", "V", "V", "V", "V", "V", "Si", "Si", "Si", "Si", "Si", "Zr", "Zr", "Zr", "Zr", "Zr", "Zr", "Zr", "Zr", "Zr", "Zr", "Si", "Si", "Si", "Si", "Si", "V", "V", "V", "V", "V", "V", "V", "V", "V", "V"], "cartesian_positions_angstrom": [[7.264, 2.616, -16.48], [5.514, 6.116, -16.477], [0.282, 7.855, -16.474], [3.784, 0.876, -16.473], [2.029, 4.367, -16.432], [4.652, 3.494, -15.785], [1.176, 1.746, -15.784], [2.889, 6.984, -15.78], [8.123, 5.246, -15.767], [6.392, 8.72, -15.718], [5.525, 6.139, -13.726], [0.263, 7.822, -13.724], [7.255, 2.593, -13.718], [3.802, 0.926, -13.717], [2.042, 4.373, -13.575], [2.92, 7.078, -12.763], [1.137, 1.685, -12.764], [4.7, 3.559, -12.749], [8.09, 5.169, -12.709], [6.383, 8.732, -12.538], [6.538, 2.27, -10.86], [6.57, 6.567, -10.813], [2.158, 2.976, -10.614], [2.165, 5.685, -10.6], [4.349, 2.12, -9.291], [4.384, 6.405, -9.242], [0.029, 6.614, -9.252], [8.678, 2.295, -9.205], [0.02, 0.083, -7.701], [-0.035, 4.438, -7.671], [4.336, -0.071, -7.732], [4.389, 4.267, -7.683], [6.537, 8.716, -6.152], [6.537, 4.358, -6.152], [2.179, 0.0, -6.152], [2.179, 4.358, -6.152], [6.537, 6.537, -4.608], [6.537, 2.179, -4.608], [2.179, 6.537, -4.608], [2.179, 2.179, -4.608], [8.716, 6.537, -3.064], [0.0, 2.179, -3.064], [4.358, 6.537, -3.064], [4.358, 2.179, -3.064], [0.0, 0.0, -1.532], [0.0, 4.358, -1.532], [4.358, 0.0, -1.532], [4.358, 4.358, -1.532], [6.537, 8.716, 0.0], [6.537, 4.358, 0.0], [2.179, 0.0, 0.0], [2.179, 4.358, 0.0], [6.537, 6.537, 1.544], [6.537, 2.179, 1.544], [2.179, 6.537, 1.544], [2.179, 2.179, 1.544], [8.716, 6.537, 3.088], [0.0, 2.179, 3.088], [4.358, 6.537, 3.088], [4.358, 2.179, 3.088], [0.0, 0.0, 4.62], [0.0, 4.358, 4.62], [4.358, 0.0, 4.62], [4.358, 4.358, 4.62], [6.537, 8.716, 6.152], [6.537, 4.358, 6.152], [2.179, 0.0, 6.152], [2.179, 4.358, 6.152], [6.518, 6.541, 7.656], [6.583, 2.173, 7.753], [2.118, 6.531, 7.648], [2.218, 2.187, 7.67], [4.358, 6.564, 9.167], [8.624, 6.462, 9.242], [4.366, 2.169, 9.27], [0.09, 2.19, 9.271], [0.574, 0.025, 10.697], [3.83, 4.226, 10.84], [3.322, 0.326, 10.888], [2.194, 6.463, 10.899], [0.747, 4.066, 11.107], [5.9, 3.974, 12.769], [7.522, 0.415, 12.796], [2.336, 2.16, 12.879], [4.182, 7.426, 12.917], [0.636, 5.616, 13.136], [1.405, 8.202, 13.759], [3.261, 4.799, 13.777], [8.429, 3.036, 13.808], [4.99, 1.371, 13.826], [6.766, 6.516, 13.864], [5.818, 3.926, 15.88], [7.57, 0.417, 15.884], [0.596, 5.645, 15.902], [2.345, 2.166, 15.905], [4.086, 7.408, 15.91], [1.465, 8.264, 16.574], [3.217, 4.786, 16.584], [4.961, 1.306, 16.586], [8.439, 3.033, 16.588], [6.696, 6.53, 16.612], [5.828, 8.279, 18.313], [2.34, 6.527, 18.308], [7.571, 4.777, 18.315], [4.085, 3.044, 18.308], [0.596, 1.29, 18.304], [8.445, 7.401, 18.317], [4.952, 5.653, 18.315], [1.47, 3.91, 18.308], [6.7, 2.171, 18.309], [3.208, 0.425, 18.302], [7.571, 0.428, 20.013], [4.084, 7.4, 20.01], [0.599, 5.654, 20.013], [5.828, 3.912, 20.013], [2.34, 2.167, 20.008], [6.7, 6.528, 20.741], [3.213, 4.785, 20.742], [8.444, 3.042, 20.741], [4.956, 1.299, 20.738], [1.469, 8.27, 20.741], [7.573, 0.429, 22.849], [4.085, 7.401, 22.848], [0.599, 5.658, 22.85], [5.83, 3.915, 22.85], [2.343, 2.171, 22.848], [6.7, 6.53, 23.575], [3.213, 4.786, 23.576], [8.444, 3.043, 23.575], [4.957, 1.299, 23.567], [1.469, 8.272, 23.575], [5.824, 8.276, 25.27], [2.331, 6.528, 25.279], [7.578, 4.788, 25.278], [4.088, 3.037, 25.268], [0.599, 1.298, 25.272], [8.441, 7.393, 25.28], [4.956, 5.659, 25.271], [1.467, 3.921, 25.28], [6.695, 2.168, 25.268], [3.217, 0.43, 25.268]]}, "structure_relaxed_in_r2scan": {"lattice_angstrom": [[8.716, 0.0, 0.0], [0.0, 8.716, 0.0], [-1.375, 1.295, 43.587]], "species": ["Si", "Si", "Si", "Si", "Si", "Zr", "Zr", "Zr", "Zr", "Zr", "Zr", "Zr", "Zr", "Zr", "Zr", "Sb", "Sb", "Sb", "Sb", "Sb", "Al", "Al", "Al", "Al", "Sb", "Sb", "Sb", "Sb", "Ga", "Ga", "Ga", "Ga", "Sb", "Sb", "Sb", "Sb", "Al", "Al", "Al", "Al", "Sb", "Sb", "Sb", "Sb", "Ga", "Ga", "Ga", "Ga", "Sb", "Sb", "Sb", "Sb", "Al", "Al", "Al", "Al", "Sb", "Sb", "Sb", "Sb", "Ga", "Ga", "Ga", "Ga", "Sb", "Sb", "Sb", "Sb", "Al", "Al", "Al", "Al", "Sb", "Sb", "Sb", "Sb", "Ga", "Ga", "Al", "Zr", "Ga", "Sb", "Sb", "Sb", "Sb", "Ga", "Zr", "Zr", "Zr", "Zr", "Zr", "Zr", "Zr", "Zr", "Zr", "Zr", "Si", "Si", "Si", "Si", "Si", "V", "V", "V", "V", "V", "V", "V", "V", "V", "V", "Si", "Si", "Si", "Si", "Si", "Zr", "Zr", "Zr", "Zr", "Zr", "Zr", "Zr", "Zr", "Zr", "Zr", "Si", "Si", "Si", "Si", "Si", "V", "V", "V", "V", "V", "V", "V", "V", "V", "V"], "cartesian_positions_angstrom": [[7.216, 2.601, -16.524], [5.457, 6.106, -16.548], [0.226, 7.841, -16.53], [3.732, 0.862, -16.531], [1.968, 4.349, -16.482], [4.603, 3.483, -15.811], [1.131, 1.72, -15.79], [2.828, 6.971, -15.802], [8.048, 5.247, -15.777], [6.334, 8.693, -15.715], [5.451, 6.096, -13.814], [0.205, 7.823, -13.783], [7.194, 2.579, -13.75], [3.744, 0.897, -13.771], [1.974, 4.359, -13.63], [2.854, 7.043, -12.81], [1.086, 1.679, -12.778], [4.624, 3.539, -12.789], [8.018, 5.148, -12.716], [6.314, 8.706, -12.566], [6.684, 2.325, -10.906], [6.573, 6.606, -10.799], [2.207, 2.971, -10.663], [2.149, 5.675, -10.631], [4.431, 2.147, -9.328], [4.364, 6.426, -9.236], [0.03, 6.61, -9.23], [8.756, 2.272, -9.167], [0.026, 0.067, -7.676], [-0.033, 4.429, -7.656], [4.344, -0.024, -7.738], [4.398, 4.269, -7.683], [6.537, 8.716, -6.152], [6.537, 4.358, -6.152], [2.179, 0.0, -6.152], [2.179, 4.358, -6.152], [6.537, 6.537, -4.608], [6.537, 2.179, -4.608], [2.179, 6.537, -4.608], [2.179, 2.179, -4.608], [8.716, 6.537, -3.064], [0.0, 2.179, -3.064], [4.358, 6.537, -3.064], [4.358, 2.179, -3.064], [0.0, 0.0, -1.532], [0.0, 4.358, -1.532], [4.358, 0.0, -1.532], [4.358, 4.358, -1.532], [6.537, 8.716, 0.0], [6.537, 4.358, 0.0], [2.179, 0.0, 0.0], [2.179, 4.358, 0.0], [6.537, 6.537, 1.544], [6.537, 2.179, 1.544], [2.179, 6.537, 1.544], [2.179, 2.179, 1.544], [8.716, 6.537, 3.088], [0.0, 2.179, 3.088], [4.358, 6.537, 3.088], [4.358, 2.179, 3.088], [0.0, 0.0, 4.62], [0.0, 4.358, 4.62], [4.358, 0.0, 4.62], [4.358, 4.358, 4.62], [6.537, 8.716, 6.152], [6.537, 4.358, 6.152], [2.179, 0.0, 6.152], [2.179, 4.358, 6.152], [6.506, 6.544, 7.65], [6.556, 2.169, 7.762], [2.082, 6.535, 7.653], [2.186, 2.186, 7.685], [4.325, 6.541, 9.136], [8.601, 6.492, 9.239], [4.33, 2.156, 9.298], [0.059, 2.226, 9.299], [0.538, 0.026, 10.653], [3.794, 4.223, 10.852], [3.226, 0.354, 10.948], [2.195, 6.439, 10.928], [0.945, 4.049, 11.083], [5.92, 3.967, 12.776], [7.565, 0.402, 12.804], [2.352, 2.175, 12.897], [4.186, 7.413, 12.908], [0.651, 5.619, 13.12], [1.439, 8.205, 13.774], [3.285, 4.802, 13.801], [8.447, 3.044, 13.838], [5.017, 1.358, 13.848], [6.785, 6.506, 13.866], [5.844, 3.903, 15.868], [7.587, 0.41, 15.871], [0.592, 5.62, 15.884], [2.364, 2.156, 15.893], [4.105, 7.417, 15.88], [1.48, 8.247, 16.589], [3.23, 4.787, 16.612], [4.976, 1.295, 16.607], [8.459, 3.022, 16.614], [6.705, 6.524, 16.631], [5.831, 8.272, 18.324], [2.357, 6.532, 18.325], [7.584, 4.776, 18.326], [4.105, 3.032, 18.318], [0.607, 1.271, 18.317], [8.46, 7.4, 18.324], [4.965, 5.65, 18.328], [1.488, 3.898, 18.32], [6.715, 2.163, 18.318], [3.224, 0.411, 18.309], [7.579, 0.421, 20.036], [4.093, 7.395, 20.038], [0.611, 5.647, 20.029], [5.838, 3.905, 20.034], [2.354, 2.158, 20.024], [6.71, 6.518, 20.803], [3.223, 4.777, 20.806], [8.458, 3.036, 20.8], [4.964, 1.294, 20.802], [1.474, 8.263, 20.805], [7.58, 0.422, 22.867], [4.092, 7.394, 22.873], [0.606, 5.649, 22.864], [5.833, 3.912, 22.867], [2.348, 2.163, 22.865], [6.71, 6.521, 23.64], [3.217, 4.78, 23.648], [8.449, 3.038, 23.635], [4.965, 1.297, 23.63], [1.473, 8.262, 23.643], [5.834, 8.278, 25.346], [2.324, 6.515, 25.358], [7.586, 4.777, 25.355], [4.095, 3.03, 25.352], [0.598, 1.292, 25.348], [8.45, 7.383, 25.361], [4.977, 5.648, 25.354], [1.459, 3.908, 25.355], [6.706, 2.159, 25.35], [3.223, 0.435, 25.342]]}}], "notes_on_the_results": {"notes": ["in cell 1 the two interfaces together are rich in the semiconductor's anions, as the search could choose among a face's endings and add atoms; a real contact with fewer to draw on could have another barrier", "in its cell the two crystals have mixed, so the interface isn't abrupt: the barrier there is that of the mixed layer found, and not of the contact's own crystal and face, and the interface energy includes the heat of that reaction, as far as this thin cell and short search let it go", "the search could add or remove atoms at the chemical potentials given, as if from a reservoir, and the interface energy includes what that gained; had the two crystals been their only source, with pure elements left over or the alloy's proportions shifted, the same cells would give 2.23 J/m², or less if those elements reacted in turn", "along (001) this ordered alloy is a stack of pure planes, and the search tried only three of each face's four endings, so which parent compound's layer meets the contact, and a surplus of up to a plane, may come from that limit or from only a slight preference"]}, "run_times": ["structure search with the learned potential PET-MAD, 2 runs (141 to 187 atoms): 693 to 1,779 s each on 16 vCPUs (AMD EPYC, Intel Xeon).", "r²SCAN relaxation in our DFT code (141 atoms): 263 s on 16 vCPUs (AMD EPYC).", "r²SCAN single point in our DFT code (141 atoms): 320 s on 60 vCPUs (Intel Xeon)."]}